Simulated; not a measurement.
{"formula": "Ti2Ni2GaSb", "space_group": "I-42d", "property": "surface energy and band edges", "of": {"face": "(1 1 2)", "terminations": ["Ti, with Ti at 0.10 Å and 2 Ni at 0.89 Å beneath it as cut", "GaSb, with 2 Ni at 0.83 Å beneath it as cut"]}, "method": {"name": "r²SCAN on a slab, with HSE06 for the band edges that are marked so", "program": "dft", "known_error": "In our tests on ten faces, ionisation energies were on average 0.4 eV off in HSE06 and 0.8 in r²SCAN, and up to 1.1 and 1.7 too low (MgO), and seven faces' affinities 0.3 and 0.4 eV off on average, and up to 0.9 and 1.2; the surface energy is untested."}, "notes": ["The slab has no spin, so any moment that Ni would take up at the face is left out.", "The band edges given are the crystal's own.", "The surface stress is rough: in our test on one face of a metal, it went from 0.8 to 1.9 N/m with the mesh and the thickness.", "The cut breaks 10.4 Ti–Ga (2.79 to 2.89 Å), 10.4 Ti–Sb (2.89 to 2.97 Å), 6.9 Ti–Ni (2.44 to 2.57 Å), 3.5 Ni–Ga (2.49 Å) and 3.5 Ni–Sb (2.52 Å) bonds per nm², for the two new faces together.", "The slab's two sides differ, so its energy and stress are their means, and any pair of numbers is in the order of the terminations.", "The slab is bare and stoichiometric. A learned potential (PET-OMat) chose its cut and starting positions, from which r²SCAN relaxed it, with its middle held. A reconstruction may have been missed.", "The values leave out spin–orbit coupling.", "The remaining notes are on the crystal's structure and ground state.", "In an intermetallic compound, boride, carbide or silicide of a transition metal, the gap in r²SCAN can be too wide as well as too narrow."], "caution": "Some of these results are doubtful; see the notes after them.", "values": {"mean_surface_energy_J_per_m2": 1.83, "ionisation_energy_eV": [3.8, 5.03], "electron_affinity_eV": [3.17, 4.4], "ionisation_energy_hse06_eV": [4.02, 5.04], "electron_affinity_hse06_eV": [3.31, 4.33], "work_function_eV": [3.62, 4.84], "mean_tensile_surface_stress_averaged_over_directions_N_per_m": 0.5, "outer_atoms_move_out_from_slab_middle_A": [{"Ti": -0.16}, {"Ga": -0.39, "Sb": -0.01}]}, "structure": {"cell": {"a": 5.783, "c": 11.537}, "sites": [["Ti", "8c", 0, 0, 0.2422], ["Ni", "8d", 0.2453, 0.25, 0.125], ["Ga", "4a", 0, 0, 0], ["Sb", "4b", 0, 0, 0.5]], "relaxed_in": "r²SCAN", "starting_structure": "a calculated one from the Open Quantum Materials Database", "slab": {"atoms": 72, "thickness_A": 20.0, "surface_cell": {"a": 7.07, "b": 8.18, "gamma": 90.0}}}, "ground_state": {"method": "r²SCAN", "program": "dft", "energy_above_hull_meV_per_atom": 0, "magnetic_order": "none"}, "notes_on_the_results": {"notes": ["The slab has next to no gap, because its faces have states of their own or charge passes between them. Moments or a larger reconstruction could open a gap and lower the energy.", "HSE06 was run on a mesh that is coarse for a slab with no gap, so its band edges are less sure."]}, "run_times": {"this_property": ["The learned potential PET-OMat, first guess at the structure, which DFT may not use (12 atoms): 8 s on 4 vCPUs (Intel Xeon).", "The learned potential PET-OMat, screening and relaxations of candidate slabs, 3 runs (at most 128 atoms): from 39 s (1 face) to 6.3 min (13 faces) on 16 vCPUs, summing to 7.7 min.", "r²SCAN single point, 21 runs: from 16 s (48 atoms, 6 k-points, cell with vacuum) to 3.9 min (72 atoms, 56 k-points, cell with vacuum) on 16 vCPUs, summing to 23 min.", "r²SCAN single point, 7 runs: from 27 s (12 atoms, 150 k-points) to 79 s (24 atoms, 105 k-points) on 4 vCPUs (Intel Xeon), summing to 5.1 min.", "r²SCAN relaxation in a fixed cell, 13 runs (cell with vacuum): from 13 s (24 atoms, 16 k-points, 4 steps) to 2.7 min (72 atoms, 30 k-points, 4 steps) on 16 vCPUs, summing to 13 min.", "r²SCAN single point with band energies, 3 runs (cell with vacuum): from 60 s (36 atoms, 20 k-points, bands at 29 k-points) to 4.3 min (72 atoms, 56 k-points, bands at 16 k-points) on 16 vCPUs (AMD EPYC), summing to 7.7 min.", "r²SCAN single point with band energies, 2 runs (12 atoms, bands at 1 k-point): 8 s (75 k-points) and 11 s (5×5×5 k-mesh) on 4 vCPUs (Intel Xeon).", "HSE06 single point with band energies (12 atoms, 75 k-points, bands at 2 k-points): 30 s on 16 vCPUs (AMD EPYC).", "HSE06 single point, 5 runs (cell with vacuum): from 70 s (24 atoms, 9 k-points) to 4.4 min (48 atoms, 9 k-points) on 16 vCPUs, summing to 13 min.", "Together these used 18 vCPU-hours.", "These runs were for 5 cuts of its faces together."]}}